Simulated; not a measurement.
{"property": "core-level binding energies and their shifts (XPS)", "surface": "AlN(0001), with three F for every four top Al atoms", "species": "AcOH (acetic acid), adsorbed whole. 2 of its O are each bonded to 1 Al of the surface. It donates 1 hydrogen bond. Within the slab 5 Al–F bonds opened and 1 Al–F bond formed.", "structure_from": "r²SCAN+rVV10 in our DFT code relaxed it, after a search with a learned potential. It's the lowest structure found in which the adsorbate stays whole, and its reactions, which may lead lower, weren't searched for. In that functional it lies at -3.15 eV from the clean slab and the free adsorbate.", "series": ["Core levels after adsorption of AcOH on F-ended (0001) faces of semiconductors, changing the compound", "Core levels after adsorption of AcOH on AlN(0001), changing how the surface is ended"], "slab": "The slab was cut from the bulk crystal, with 4 bilayers, and H on three in four of the back's N atoms, which fills its bands. The lowest 2 bilayers and those H are held. The top's arrangement is the lowest in DFT of several that annealing with the learned potential PET-MAD-S proposed. Here its cell has 48 N, 48 Al, 13 H, 9 F, 2 C and 2 O in all, on 1.00 nm², which makes 1.00 of the added species per nm². The slab is undoped, so the field of the crystal's spontaneous polarisation isn't screened by carriers. Its lowest empty level lies at its back, which narrows its gap and can take an adsorbate's electron. In the pattern that was calculated for this cell, two F in three lean into uneven bridges.", "definition": "A binding energy is the energy that takes one electron out of that atom's core shell, with the other electrons relaxed and the nuclei held, as in the main line of an X-ray photoelectron spectrum (XPS). It counts from the clean face's vacuum level, with the substrate's own lines held where they are on the clean face, as spectra are aligned in practice. A measured spectrum counts from the sample's Fermi level, and so lies several eV lower, so it's the distances between the lines here, the substrate's included, that compare with one. A shift is this line less the other, so that a positive one is a higher binding energy. Its initial-state part is the change in the depth of the shell's Kohn–Sham level without a hole, and its final-state part is the rest, which is negative where the hole is better screened. Satellites, multiplets and vibrations are left out.", "method": "Plane-wave PAW DFT in VASP 6.6.1, in r²SCAN, HSE06 and PBEsol, all on that one structure, with a cutoff of 450 eV, real-space projectors, Gaussian smearing of 0.05 eV, the Γ point, and the Coulomb kernel cut off across the vacuum. The PAW files are N_GW, Al_GW, H, F, C and O. Each energy is the difference of two self-consistent total energies, with and without the hole (ΔSCF). The hole is spherical and has no spin, and the rest of the core is frozen. The runs have no spin. The electron leaves the slab. Our own classical correction turns the thin slab, with a hole in every cell, into a thick solid with one hole. It treats the hole as a charge in a layered dielectric (after Komsa and Pasquarello, Phys. Rev. Lett. 110, 095505, 2013), whose permittivity is the slab's own answer to a field in r²SCAN. With a hole the bands' fillings are held, with few or no empty bands, so VASP's warnings of too few bands and of their order are expected. The energy is minimised until a step gains under 3 meV, or for at most 16 steps (twice, if those still gain over 30), in PBEsol from the ground state's orbitals, and then in each other functional from the last one's. That aims at the state which grows out of the ground state, though where the hole pulls an empty level down, electrons can drift into it. Charges are Bader's, from critic2, and count the hole's own. They're only a rough guide to a shift, since a hole makes its atom's basin swell, and the border between two atoms of one element moves easily. So a species' gain of Bader electrons overstates what the hole draws from the slab, most of all where its atom is bonded to the surface. A bond here is a distance within about 0.4 Å of the sum of two covalent radii.", "scale": "The calculation gives only differences, so each functional is made to match one measured line of each element, which no shift depends on: O 1s at 539.9 eV in H2O gas (as given by Ozaki et al., 2016); C 1s at 290.84 eV in CH4 gas (as given by Wang and Chong, 2025); Al 2p3/2 at 72.7 eV from the Fermi level in aluminium (as given by Preobrajenski et al., 2021), with HSE06 made to match r²SCAN on AlCl3 gas instead; F 1s at 694.31 eV in HF gas (as given by Beach, 1985); N 1s at 405.52 eV in NH3 gas (as given by Jana and Herbert, 2023). ", "known_errors": "Our lab check was on OH, water and small molecules on oxides, half of them on TiO₂. r²SCAN missed 14 measured shifts between two lines of one element in one sample by 0.30 eV on average, or 11% of their mean size (HSE06 by 0.31 eV and PBEsol by 0.29 eV), and by 1.1 at most, and had the right sign in 14 of the 14 of 0.2 eV or more. It missed 4 distances between lines of unlike elements by 0.34 eV on average, or 0.16% (HSE06 by 0.26 eV and PBEsol by 0.53 eV), and by 0.5 at most. That met our own marks. It had no case like this one, with such a species on this sort of substrate, so these values' errors may be larger. The scale of Al is set in a metallic crystal, and carries over to other materials less well. On such scales r²SCAN's binding energies of gases were off from measurements by -0.1 to +0.1 eV for Sn, -1.2 to -0.3 eV for Ti, -1.1 to -0.3 eV for Cr, +0.3 to +0.4 eV for Fe and +0.2 to +0.9 eV for Co (at most 0.3%), and no other element was tested. A distance between such a line and another element's has that error too, and shifts between like compounds should be surer. On the molecules by which we chose the PAW files, r²SCAN's shifts differed on average from those of all-electron PySCF, whose whole core relaxes, by 0.03 eV for O (2%; 8 molecules; 0.05 eV in the final-state part alone), 0.05 eV for C (1%; 10 molecules; 0.03 eV in the final-state part alone), 0.15 eV for Al (6%; 6 molecules; 0.09 eV in the final-state part alone), 0.03 eV for F (3%; 8 molecules; 0.01 eV in the final-state part alone) and 0.04 eV for N (1%; 8 molecules; 0.02 eV in the final-state part alone). In tests on a few insulators and semiconductors, a line moved by 0.03 eV on average and 0.16 at most with the holes twice as far apart, at the same coverage (21 holes, in PBEsol); by 0.03 eV on average and 0.10 at most with a thicker slab (9 holes, in PBEsol); by 0.01 eV on average and 0.08 at most with a finer k-mesh (15 holes, in PBEsol); by 0.03 eV on average and 0.13 at most with a cutoff of 600 eV and exact projectors (9 holes, in r²SCAN). Between our thin slabs of one compound, the distance of the substrate's own lines from each other varies by up to about 0.4 eV (0.7 in SrTiO₃). No shift of a surface species from a free molecule was checked against measurements, and such a one also has the error of the face's vacuum level. The lines are for this coverage, and include the field of the species in the other cells. In three PBEsol tests outside metals, a quarter of the coverage moved a line by 0.14 to 0.37 eV, or 14 to 27% of the species' change to the vacuum level. A line also depends on its structure: bonds 0.02 Å shorter moved one molecule's Hf 4f by 0.22 eV.", "substrate": {"about": "Its own lines are of a hole on one atom near the clean slab's middle, which is only 5 Å under its outermost atoms, moved by their initial-state shifts to the mean of that element's atoms there.", "doubt": "This polar slab has a field of its own, which tilted the inner levels by about 0.38 eV a bilayer in a PBEsol test of one ending. That lowers the top's lines against the substrate's own by roughly 0.55 eV, which isn't taken out, and can be most of a shift.", "binding_energy_eV": {"Al 2p3/2": {"r²SCAN": 80.04, "HSE06": 80.06, "PBEsol": 79.88}, "N 1s": {"r²SCAN": 403.33, "HSE06": 403.48, "PBEsol": 403.47}}, "standard_deviation_of_those_atoms'_levels_in_r²SCAN_eV": {"Al": 0.25, "N": 0.09}, "electronic_permittivity_in_the_slab's_middle_in_r²SCAN": 4.3, "change_of_the_vacuum_level_from_the_clean_face's_in_r²SCAN_eV": -0.28}, "lines": [{"line": "O 1s", "atom": "O1", "which_is": "O in AcOH, bonded to H and C, and to Al of the surface", "atoms_like_it_with_itself": 1, "bond_lengths_ang": {"H": [1.04], "C": [1.37], "surface Al": [1.94]}, "hydrogen_bonds": ["donated to F, 1.51 Å from the H"], "height_over_the_clean_face's_outermost_heavy_atom_ang": 0.0, "binding_energy_eV": {"r²SCAN": 541.33, "HSE06": 541.4, "PBEsol": 541.2}, "shifts": [{"from": "free AcOH's O bonded to H and C", "eV": {"r²SCAN": 1.2, "HSE06": 1.25, "PBEsol": 1.06}, "initial-state_part_in_r²SCAN_eV": 3.06, "final-state_part_in_r²SCAN_eV": -1.86}], "in_r²SCAN": {"bader_charge_without_and_with_the_hole_e": [-1.34, -0.82], "species'_gain_of_bader_electrons_with_the_hole": 0.19, "correction_for_the_hole's_images_already_included_eV": 3.35}}, {"line": "C 1s", "atom": "C2", "which_is": "C in AcOH, bonded to 2 O and C", "atoms_like_it_with_itself": 1, "bond_lengths_ang": {"O": [1.23, 1.37], "C": [1.47]}, "height_over_the_clean_face's_outermost_heavy_atom_ang": 0.6, "rerun": "So r²SCAN and HSE06 were run again from r²SCAN's own ground state, which stops sooner, with less of that transfer, and those are the values here. Where a transfer is real, the first value may be the better one. PBEsol's correction for the images takes the new dipole too. At first r²SCAN gave 296.36 eV.", "doubt": "Its energy was slow to settle, probably as electrons drifted into a level that the hole pulls down. So every functional's value may include some or all of that transfer, and a measured line may be split, or lie higher. ", "binding_energy_eV": {"r²SCAN": 296.66, "HSE06": 297.09, "PBEsol": 296.35}, "shifts": [{"from": "free AcOH's C bonded to 2 O and C", "eV": {"r²SCAN": 1.4, "HSE06": 1.61, "PBEsol": 1.18}, "initial-state_part_in_r²SCAN_eV": 3.49, "final-state_part_in_r²SCAN_eV": -2.09}], "in_r²SCAN": {"bader_charge_without_and_with_the_hole_e": [1.52, 0.5], "species'_gain_of_bader_electrons_with_the_hole": 0.41, "correction_for_the_hole's_images_already_included_eV": 3.33}}, {"line": "O 1s", "atom": "O3", "which_is": "O in AcOH, bonded to C, and to Al of the surface", "atoms_like_it_with_itself": 1, "bond_lengths_ang": {"C": [1.23], "surface Al": [1.87]}, "height_over_the_clean_face's_outermost_heavy_atom_ang": 0.0, "binding_energy_eV": {"r²SCAN": 540.11, "HSE06": 540.15, "PBEsol": 540.03}, "shifts": [{"from": "free AcOH's O bonded to C", "eV": {"r²SCAN": 1.92, "HSE06": 1.95, "PBEsol": 1.77}, "initial-state_part_in_r²SCAN_eV": 3.46, "final-state_part_in_r²SCAN_eV": -1.54}], "in_r²SCAN": {"bader_charge_without_and_with_the_hole_e": [-1.31, -0.76], "species'_gain_of_bader_electrons_with_the_hole": 0.19, "correction_for_the_hole's_images_already_included_eV": 3.37}}, {"line": "C 1s", "atom": "C4", "which_is": "C in AcOH, bonded to 3 H and C", "atoms_like_it_with_itself": 1, "bond_lengths_ang": {"H": [1.09, 1.09, 1.1], "C": [1.47]}, "height_over_the_clean_face's_outermost_heavy_atom_ang": 2.0, "binding_energy_eV": {"r²SCAN": 292.14, "HSE06": 292.19, "PBEsol": 292.05}, "shifts": [{"from": "free AcOH's C bonded to 3 H and C", "eV": {"r²SCAN": 0.56, "HSE06": 0.59, "PBEsol": 0.49}, "initial-state_part_in_r²SCAN_eV": 1.6, "final-state_part_in_r²SCAN_eV": -1.04}], "in_r²SCAN": {"bader_charge_without_and_with_the_hole_e": [0.04, -1.11], "species'_gain_of_bader_electrons_with_the_hole": 0.13, "correction_for_the_hole's_images_already_included_eV": 3.73}}, {"line": "Al 2p3/2", "atom": "Al5", "which_is": "surface Al bonded to 3 N, and to O of the species", "atoms_like_it_with_itself": 2, "bond_lengths_ang": {"N": [1.84, 1.85, 1.87], "species O": [1.94]}, "height_over_the_clean_face's_outermost_heavy_atom_ang": -1.9, "binding_energy_eV": {"r²SCAN": 80.47, "HSE06": 80.5, "PBEsol": 80.28}, "shifts": [{"from": "the substrate's own line", "eV": {"r²SCAN": 0.43, "HSE06": 0.45, "PBEsol": 0.4}, "initial-state_part_in_r²SCAN_eV": 0.19, "final-state_part_in_r²SCAN_eV": 0.24}], "in_r²SCAN": {"bader_charge_without_and_with_the_hole_e": [2.41, 2.73], "range_of_the_like_atoms'_initial-state_shifts_from_this_one_eV": [0.0, 0.15], "correction_for_the_hole's_images_already_included_eV": 3.03}}, {"line": "F 1s", "atom": "F6", "which_is": "surface F bonded to Al", "atoms_like_it_with_itself": 4, "bond_lengths_ang": {"Al": [1.66]}, "height_over_the_clean_face's_outermost_heavy_atom_ang": -0.1, "binding_energy_eV": {"r²SCAN": 690.45, "HSE06": 690.39, "PBEsol": 690.41}, "in_r²SCAN": {"bader_charge_without_and_with_the_hole_e": [-0.85, -0.01], "range_of_the_like_atoms'_initial-state_shifts_from_this_one_eV": [-0.1, 0.17], "correction_for_the_hole's_images_already_included_eV": 3.22}}, {"line": "F 1s", "atom": "F7", "which_is": "surface F bonded to Al", "atoms_like_it_with_itself": 1, "bond_lengths_ang": {"Al": [1.72]}, "hydrogen_bonds": ["accepted from O, 1.51 Å from the H"], "height_over_the_clean_face's_outermost_heavy_atom_ang": 0.0, "binding_energy_eV": {"r²SCAN": 691.62, "HSE06": 691.55, "PBEsol": 691.59}, "in_r²SCAN": {"bader_charge_without_and_with_the_hole_e": [-0.83, -0.02], "correction_for_the_hole's_images_already_included_eV": 3.27}}, {"line": "Al 2p3/2", "atom": "Al8", "which_is": "surface Al bonded to F and 3 N", "atoms_like_it_with_itself": 1, "bond_lengths_ang": {"F": [1.66], "N": [1.89, 1.91, 1.92]}, "height_over_the_clean_face's_outermost_heavy_atom_ang": -1.7, "binding_energy_eV": {"r²SCAN": 79.74, "HSE06": 79.76, "PBEsol": 79.57}, "shifts": [{"from": "the substrate's own line", "eV": {"r²SCAN": -0.3, "HSE06": -0.29, "PBEsol": -0.31}, "initial-state_part_in_r²SCAN_eV": -0.73, "final-state_part_in_r²SCAN_eV": 0.43}], "in_r²SCAN": {"bader_charge_without_and_with_the_hole_e": [2.43, 2.78], "correction_for_the_hole's_images_already_included_eV": 3.04}}, {"line": "Al 2p3/2", "atom": "Al9", "which_is": "surface Al bonded to 3 N and F", "atoms_like_it_with_itself": 1, "bond_lengths_ang": {"N": [1.86, 1.87, 1.91], "F": [1.93]}, "height_over_the_clean_face's_outermost_heavy_atom_ang": -1.8, "binding_energy_eV": {"r²SCAN": 80.93, "HSE06": 80.98, "PBEsol": 80.72}, "shifts": [{"from": "the substrate's own line", "eV": {"r²SCAN": 0.89, "HSE06": 0.93, "PBEsol": 0.84}, "initial-state_part_in_r²SCAN_eV": 0.6, "final-state_part_in_r²SCAN_eV": 0.29}], "in_r²SCAN": {"bader_charge_without_and_with_the_hole_e": [2.42, 2.68], "correction_for_the_hole's_images_already_included_eV": 2.99}}], "agreement_of_the_functionals": {"shifts_whose_sign_they_agree_on": 7, "shifts_whose_sign_they_disagree_on": 0, "their_mean_span": "0.15 eV, or 16% of the shifts' mean size"}, "clean_face's_top_atoms'_binding_energies_in_r²SCAN_eV": ["F bonded to Al, 0.0 Å deep: 690.78", "Al bonded to 3 N and 2 F, 1.7 Å deep: 81.33", "F bonded to 2 Al, 0.5 Å deep: 692.13", "Al bonded to F and 3 N, 1.7 Å deep: 80.08", "Al bonded to F and 3 N, 1.8 Å deep: 80.69"], "structure": {"about": "In Å, with z along the outward normal. The atoms with lines are numbered, and the rest of the species and the slab's nearest atoms follow.", "cell_ang": [[10.752, 0.0, 0.0], [-5.376, 9.311, 0.0], [0.0, 0.0, 24.0]], "atoms": ["O1 0.00 0.00 0.00", "C2 -0.08 1.21 0.62", "O3 0.29 2.22 0.02", "C4 -0.49 1.21 2.03", "Al5 0.29 -0.24 -1.90", "F6 3.24 -1.76 -0.13", "F7 8.79 -1.50 -0.04", "Al8 0.31 -3.37 -1.71", "Al9 5.70 -0.43 -1.80", "H -1.16 0.38 2.25", "H -0.94 2.17 2.27", "H 0.43 1.09 2.62", "H -0.74 -0.67 0.27", "Al 2.97 -1.83 -1.77", "F 0.31 -3.14 -0.07", "Al 8.40 -1.79 -1.69", "N 2.08 -0.27 -2.36", "N -0.58 -1.80 -2.37", "N 4.70 -1.84 -2.50", "N 7.48 -0.27 -2.36", "N -0.61 1.31 -2.41", "Al 0.34 2.81 -1.76", "N 2.09 -3.39 -2.34", "N 4.82 1.20 -2.27", "N -0.61 -4.94 -2.29", "F 6.13 -1.82 -0.53", "F -2.35 1.26 -0.10", "F 2.86 1.21 -0.04", "Al 5.73 -3.22 -1.78", "N 0.30 -0.26 -4.85", "Al 2.10 -0.27 -4.24", "Al -0.59 -1.83 -4.24", "Al -0.60 1.30 -4.27", "Al 4.76 -1.83 -4.32", "Al 7.48 -0.27 -4.24", "N 2.12 2.81 -2.34", "N 5.69 -0.26 -4.86"]}, "run_times": ["the ground state of a slab in VASP, in PBEsol and then r²SCAN and then HSE06, with its answer to a field (122 atoms): 580 s on 16 vCPUs (Intel Xeon).", "a core hole of a slab in VASP, in PBEsol and then r²SCAN and then HSE06, 9 runs (122 atoms): 383 to 697 s each on 16 vCPUs (AMD EPYC, Intel Xeon).", "a core hole of a slab in VASP, in r²SCAN and then HSE06 (122 atoms): 554 s on 16 vCPUs (Intel Xeon)."]}